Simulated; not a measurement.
{"formula": "Zn3BeTe4", "space_group": "I-42m", "property": "point defect", "of": {"defect": "Pm on Zn's site", "site": ["Zn", "2a", 0, 0, 0]}, "method": {"name": "HSE06 supercell at one k-point, with the atoms held where r²SCAN+rVV10 left them after a search in PBEsol, and corrected for its size, with the 4f electrons of Pm held in the core, as many as Pm³⁺ has", "program": "VASP 6.6.1, with our DFT code for the band gap and the permittivities, and pydefect 0.10.1 for the correction", "known_error": "This sort of defect wasn't checked systematically, but donors' levels deeper than 0.1 eV were 0.3 eV from measured ones on average, and anion vacancies' 0.5 eV; any level at which the 4f shell of Pm gains or loses an electron is missing, and so is any charge that needs one."}, "notes": ["Charges from +1 to −3 were calculated, in a supercell of 48 atoms whose images lie 11.2 Å apart. There, at one mean-value k-point, away from Γ, VASP relaxed 23 defect structures with PBEsol, and then, with r²SCAN+rVV10, the best at each charge that the defect held. A relaxation stops, often at its first step in the second functional, once it is predicted to gain under 4 meV more in the first or 8 meV in the second, and that gain is counted. One that runs out of steps may have up to 50 meV left. The size correction (after Kumagai and Oba) uses a static permittivity of 9.8 to 9.9 by axis. Of two sites it is on the one that is lowest at a charge of +1, by 0.18 eV in PBEsol. Its other charges were started only there, and on another site its levels may differ.", "The remaining notes are on the crystal's structure and ground state.", "The gap in r²SCAN+rVV10 is typically 20 to 30% too narrow, by our tests.", "With spin–orbit coupling a gap in r²SCAN+rVV10 is usually too narrow, so it needn't be nearer the real one than the gap without."], "caution": "Some of these results are doubtful; see the notes after them.", "structure": {"cell": {"a": 5.972, "c": 11.918}, "sites": [["Zn", "2a", 0, 0, 0], ["Zn", "4d", 0, 0.5, 0.25], ["Be", "2b", 0, 0, 0.5], ["Te", "8i", 0.2368, 0.2368, 0.3802]], "relaxed_in": "r²SCAN+rVV10", "starting_structure": "a calculated one from the Alexandria database"}, "values": {"host_band_gap_eV": 2.78, "stable_charges": [1, 0, -1, -2], "transition_levels": [{"charges": "+1/0", "above_valence_band_eV": 1.91, "below_conduction_band_eV": 0.87}, {"charges": "0/-1", "above_valence_band_eV": 2.31, "below_conduction_band_eV": 0.47}, {"charges": "-1/-2", "above_valence_band_eV": 2.75, "below_conduction_band_eV": 0.04}]}, "ground_state": {"method": "r²SCAN+rVV10", "program": "our DFT code", "energy_above_hull_meV_per_atom": 6, "magnetic_order": "none"}, "notes_on_the_results": {"notes": ["VASP then ran HSE06 on four of the defect's structures and on the perfect cell, with the atoms held. Those are the states that were stable in r²SCAN or might become so, and the hybrid hasn't tested any other charge. The valence-band top is the perfect cell's highest level, moved by r²SCAN's step from its k-point to the true top, and the gap of 2.8 eV is HSE06's by our DFT code. These values leave out spin–orbit coupling, which narrows the ground state's gap by 0.27 eV.", "As the Fermi level rises through the gap, the defect's charge goes from +1 to 0, then −1, then −2. (+1/0) lies 1.91 eV above the valence-band top and 0.87 eV below the conduction-band bottom. (0/−1) lies 2.31 eV above the valence-band top and 0.47 eV below the conduction-band bottom. (−1/−2) lies 2.75 eV above the valence-band top and 0.04 eV below the conduction-band bottom.", "Counting from the valence-band top, the study from r²SCAN+rVV10's energies, in the same gap, has (+1/0) at 1.90 eV; (0/−1) at 2.20 eV; (−1/−2) at 2.69 eV.", "At a charge of +1, it has 4 Te at 2.95 to 3.46 Å, 1 Be at 3.38 Å and 2 Zn at 3.41 Å, where Zn had 4 Te at 2.64 Å, and lies 1.2 Å off the site. At a charge of 0, with one unpaired electron and 64% of the atoms' spin on one Pm, it has 2 Zn at 2.91 to 3.02 Å, 6 Te at 3.00 to 3.34 Å and 1 Be at 3.08 Å, where Zn had 4 Te at 2.64 Å (of which 1 Te is now 4.42 Å away), and lies 2.1 Å off the site. At a charge of −1, it has 1 Zn at 2.88 Å and 4 Te at 3.00 to 3.06 Å, where Zn had 4 Te at 2.64 Å, and one Zn atom has moved 1.6 Å towards the defect's site. At a charge of −2, with one unpaired electron and 74% of the atoms' spin on one Pm, it has 2 Zn at 2.98 to 3.21 Å and 4 Te at 3.01 to 3.04 Å, where Zn had 4 Te at 2.64 Å, and one Zn atom has moved 1.4 Å towards the defect's site.", "At a charge of −3 at least one starting structure didn't settle, or rearranged the whole cell, and is left out. The 4f electrons of Pm are held in the core, so any band edge, level or trapping that they would bring is left out. That near the conduction-band bottom, and at so high a charge, (−1/−2) may not lie in the gap at all, given the error of the correction for the cell's size.", "At a charge of 0 it has moved so far that it is really an interstitial beside a vacancy. Only the nearest neighbours are listed, so longer bonds may be left out.", "HSE06 often makes so wide a gap too narrow, by a few tenths of an eV or, in the widest, by over 2 eV, so levels may lie further from one edge or both than is given, and one just inside the true gap may be missed."]}, "run_times": {"this_property": ["Our DFT code, r²SCAN single point, 2 runs (8 atoms): 8 s (200 k-points) and 13 s (75 k-points) on 4 vCPUs.", "Our DFT code, r²SCAN single point with band energies, 2 runs (8 atoms, 75 k-points): 8 s (bands at 25 k-points) and 21 s (bands at 49 k-points) on 4 vCPUs.", "Our DFT code, HSE06 single point with band energies (8 atoms, 75 k-points, bands at 4 k-points): 79 s on 16 vCPUs (AMD EPYC).", "Our DFT code, r²SCAN single point with band energies (8 atoms, 5×5×5 k-mesh, bands at 4 k-points): 10 s on 4 vCPUs (AMD EPYC).", "Our DFT code, r²SCAN DFPT Γ-point phonons, permittivity and Born charges with their ground state (8 atoms, 75 k-points, 7×7×7 k-mesh for the density and further k-points of its own for the field's response): 51 s on 16 vCPUs (AMD EPYC).", "pydefect, finite-size charge corrections, 26 runs: 2 to 3 s each on 4 vCPUs (AMD EPYC), summing to 54 s.", "Its runs, timed or not, include those on the perfect crystal, and the semilocal search for the defect's structures."]}}